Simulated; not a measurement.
{"formula": "Ca3Hf2NbN6", "space_group": "C2/m", "property": "relaxed structure and formation energy", "method": {"name": "r²SCAN", "program": "dft", "known_error": "On compounds other than oxides and halides in our tests, it missed measured formation enthalpies by 0.06 eV per atom and volumes by 1.6% on average. Its competing phases and elements may have used any of our builds. Put on one zero, their energies agreed within 0.13 meV per atom in nine of ten, but about one magnetic run in fifty ended in another state."}, "notes": ["A learned potential took the relaxation's first steps, and DFT finished it. No distortion of lower symmetry was looked for, except any that an order of spins or orbitals brings, so the crystal may be unstable against one.", "The values with spin–orbit coupling rest on a further run, with no atom moved. All the others leave it out.", "The hull is built from a list of measured and predicted phases of these elements, in the same method. Most of those were relaxed by a learned potential and then loosely by DFT, which in a few left the potential's cell as it was.", "In our tests the cohesive energies of 22 transition metals missed by 0.4 eV per atom on average, and a compound carries its elements' errors in proportion.", "The states at the Fermi level are averaged over about 0.1 eV.", "A label such as Ca1 counts that element's sites, in the structure's order.", "The formation energy is relative to fcc Ca, hcp Hf, bcc Nb and N₂ molecules.", "Our list of phases has no other structure of this formula, so none was compared."], "structure": {"cell": {"a": 5.613, "b": 9.72, "c": 5.868, "beta": 108.61}, "sites": [["Ca", "2a", 0, 0, 0], ["Ca", "4g", 0, 0.3336, 0], ["Hf", "4h", 0, 0.1666, 0.5], ["Nb", "2d", 0, 0.5, 0.5], ["N", "4i", 0.2437, 0, 0.7128], ["N", "8j", 0.2343, 0.3365, 0.7125]], "relaxed_in": "r²SCAN", "before_relaxation": {"source": "a calculated one from the Alexandria database", "space_group": "C2/m", "cell": {"a": 5.642, "b": 9.769, "c": 5.898, "beta": 108.62}, "sites": [["Ca", "2a", 0, 0, 0], ["Ca", "4g", 0, 0.3339, 0], ["Hf", "4h", 0, 0.1667, 0.5], ["Nb", "2d", 0, 0.5, 0.5], ["N", "4i", 0.2422, 0, 0.7132], ["N", "8j", 0.2355, 0.3355, 0.713]]}}, "values": {"formation_energy_eV_per_atom": -1.665, "energy_above_hull_meV_per_atom": 12, "cohesive_energy_eV_per_atom": 6.18, "band_gap_eV": 0.0, "states_at_fermi_level_per_eV_per_atom": 0.17, "unenhanced_sommerfeld_coefficient_mJ_per_K2_per_mol_of_atoms": 0.4, "density_g_per_cm3": 7.16, "volume_Å3_per_atom": 12.64, "magnetic_order": "none", "formation_energy_with_spin_orbit_eV_per_atom": -1.664, "band_gap_with_spin_orbit_eV": 0.0, "states_at_fermi_level_with_spin_orbit_per_eV_per_atom": 0.17, "dimensions_of_bonding": 3, "is_polar": false, "nearest_neighbours_Å": {"Nb–N": 2.18, "Hf–N": 2.23, "Ca–N": 2.45}, "neighbours": {"Ca1": "6 N (4 at 2.45 and 2 at 2.49 Å) [CaN₆ octahedron, angles 81 to 99°]", "Ca2": "6 N (4 at 2.45 and 2 at 2.49 Å) [CaN₆ octahedron, angles 81 to 98°]", "Hf": "6 N at 2.23 Å, 3 Hf at 3.24 Å and 3 Nb at 3.24 Å [HfN₆ octahedron, angles 84 to 94°]", "Nb": "6 N (4 at 2.18 and 2 at 2.19 Å) and 6 Hf at 3.24 Å [NbN₆ octahedron, angles 87 to 93°]", "N1": "1 Nb at 2.19 Å, 2 Hf at 2.23 Å and 3 Ca (2 at 2.45 and 1 at 2.49 Å)", "N2": "1 Nb at 2.18 Å, 2 Hf at 2.23 Å and 3 Ca (2 at 2.45 and 1 at 2.49 Å)"}, "shortest_distances_of_other_pairs_Å": {"Ca–Ca": 3.23, "Ca–Nb": 3.35, "Ca–Hf": 3.35}, "lowest_mixture_of_other_formulas": [{"formula": "CaHfN2", "space_group": "R-3m", "share_of_atoms": 0.667, "formation_energy_eV_per_atom": -1.818, "structure_is_from": "the Materials Project"}, {"formula": "Ca2NbN3", "space_group": "Cmc2_1", "share_of_atoms": 0.25, "formation_energy_eV_per_atom": -1.413, "structure_is_from": "our own calculations"}, {"formula": "NbN", "space_group": "P-62m", "share_of_atoms": 0.083, "formation_energy_eV_per_atom": -1.338, "structure_is_by_analogy": true}], "energy_above_that_mixture_meV_per_atom": 12}, "notes_on_the_results": {"notes": ["Through its 6 N, each Ca shares edges with 6 Ca, 4 Hf and 2 Nb, and corners with 4 Hf and 2 Nb. Through its 6 N, Hf shares edges with 6 Ca, 3 Hf and 3 Nb, and corners with 6 Ca. Through its 6 N, Nb shares edges with 6 Ca and 6 Hf, and corners with 6 Ca.", "No lower state came from starting with parallel spins.", "Its Fermi level lies about 1.0 eV above a gap of about 0.6 eV, with 1 electron between them for every 12 atoms."]}, "run_times": {"relaxation_and_ground_state": ["The learned potential PET-MAD, first guess at the structure, which DFT may not use (12 atoms): 11 s on 4 vCPUs (AMD EPYC).", "r²SCAN single point, 2 runs (12 atoms): 12 s (4×4×4 k-mesh, spin-polarised) and 15 s (240 k-points, light settings) on 4 vCPUs (AMD EPYC).", "r²SCAN single point, 3 runs (12 atoms): from 10 s (240 k-points, spin-polarised, light settings) to 16 s (648 k-points) on 16 vCPUs (AMD EPYC), summing to 39 s.", "r²SCAN relaxation (12 atoms, 294 k-points, 6 steps): 18 s on 16 vCPUs (AMD EPYC).", "r²SCAN single point with band energies (12 atoms, 288 k-points, bands at 454 k-points): 16 s on 16 vCPUs (AMD EPYC).", "r²SCAN single point with density of states (12 atoms, 5×5×5 k-mesh, 10×10×10 k-mesh for the density of states): 11 s on 16 vCPUs (AMD EPYC).", "r²SCAN+SOC single point with density of states (12 atoms, 5×5×5 k-mesh, 10×10×10 k-mesh for the density of states): 66 s on 16 vCPUs (AMD EPYC).", "Together these used 43 vCPU-minutes."]}}